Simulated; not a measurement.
{"formula": "Y3Ga", "space_group": "I-4", "property": "magnetic ground state among collinear orders", "method": {"name": "r²SCAN", "program": "dft", "known_error": "On metals with no moment on V to Ni or in an f shell in our tests, it told rightly whether a magnet has a net moment or is an antiferromagnet in 4 of 7, gave moments to 7 of 18 that have no magnetic order, and made weak magnets' moments several times too large. Its competing phases and elements may have used any of our builds. Put on one zero, their energies agreed within 0.13 meV per atom in nine of ten, but about one magnetic run in fifty ended in another state."}, "notes": ["The moments are spins alone, and a site's is that within a sphere whose radius is about 0.4 of its atom's shortest bond.", "A label such as Y1 counts that element's sites, in the structure's order.", "The polarisation is averaged over about 0.1 eV.", "r²SCAN can give a metal moments that are too large, or that the real one lacks, and can choose the wrong order."], "caution": "Some of these results are doubtful; see the notes after them.", "values": {"magnetic_order": "ferromagnetic", "kind_of_order_is_decided_in_this_method": false, "net_moment_μB_per_formula_unit": 2.08, "magnetisation_T": 0.21, "site_moments_μB": {"Y1": 0.23, "Y2": 0.23, "Y3": 0.38, "Ga": -0.05}, "spin_polarisation_at_fermi_level_percent": 37, "list_of_orders": [{"order": "parallel spins (0.3 μB on only 1/3 of the Y)", "energy_meV_per_magnetic_atom": -0.3}, {"order": "parallel spins", "energy_meV_per_magnetic_atom": 0}, {"order": "spins opposed in all of the Y2–Y3 pairs at 3.71 Å, all of the Y2–Y2 pairs at 3.76 Å and none at 6.12 Å (0.2 μB on only half of the Y)", "energy_meV_per_magnetic_atom": 2.5}]}, "structure": {"cell": {"a": 12.222, "c": 6.161}, "sites": [["Y", "8g", 0.0351, 0.1345, 0.2315], ["Y", "8g", 0.0806, 0.6151, 0.9832], ["Y", "8g", 0.1731, 0.717, 0.4967], ["Ga", "8g", 0.0511, 0.2011, 0.7296]], "relaxed_in": "r²SCAN", "starting_structure": "a calculated one from the Alexandria database"}, "ground_state": {"method": "r²SCAN", "program": "dft", "energy_above_hull_meV_per_atom": 65}, "notes_on_the_results": {"notes": ["By their coarse meshes of k-points, the list's energies can be several meV off.", "The magnetic order is undecided, since the lowest states are too close to rank with confidence. One of them has a net moment of 1.0 μB per formula unit, and the values are for another.", "This is the lowest state found from 17 collinear starts. The list's distances and energies, per Y, are from rougher runs with fewer k-points, on the structure relaxed from parallel spins. With the two compared states relaxed and with the full k-points, the best other state (spins opposed in all of the Y2–Y2 pairs at 3.76 Å and all at 6.12 Å) lies 1.4 meV per Y higher. The list leaves out further states, from +4.0 up."]}}